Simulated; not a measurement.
{"formula": "MgSe", "space_group": "F-43m", "property": "electronic permittivity and Born charges", "method": {"name": "HSE06 perturbation theory, with the ions held, on the structure from r²SCAN+rVV10", "program": "dft", "known_error": "In our tests of HSE06 on 19 crystals without moments, the electronic permittivity was typically 2% from the measured one, and at worst 35% too low."}, "notes": ["The indices and the reflectance, at normal incidence, hold well below the gap and above the vibrations, and the polarisability is by Clausius and Mossotti's relation.", "The structure's stability wasn't tested in HSE06.", "The remaining notes are on the crystal's structure and ground state.", "The gap in r²SCAN+rVV10 is typically 20 to 30% too narrow, by our tests."], "structure": {"cell": {"a": 5.929}, "sites": [["Mg", "4a", 0, 0, 0], ["Se", "4c", 0.25, 0.25, 0.25]], "relaxed_in": "r²SCAN+rVV10", "starting_structure": "a calculated one from the Open Quantum Materials Database"}, "values": {"electronic_permittivity": 4.25, "refractive_index": 2.06, "principal_refractive_indices": [2.062, 2.062, 2.062], "birefringence": 0.0, "reflectance_below_the_gap": 0.12, "electronic_polarisability_Å3_per_formula_unit": 6.47, "electronic_permittivity_tensor": [[4.25, 0, 0], [0, 4.25, 0], [0, 0, 4.25]], "born_charges_e": [{"site": "Mg", "mean": 1.9}, {"site": "Se", "mean": -1.9}]}, "measured": ["Measured on MgSe (rock-salt, Fm-3m): electronic permittivity 5.95.", "Measured on MgSe (rock salt, Fm-3m): electronic permittivity 5.9.", "Measured on MgSe (rock salt, Fm-3m): refractive index 2.44 (at 589 nm).", "Measured on MgSe (phase not stated): refractive index 2.42 (at 589 nm)."], "ground_state": {"method": "r²SCAN+rVV10", "program": "dft", "energy_above_hull_meV_per_atom": 24, "magnetic_order": "none"}, "notes_on_the_results": {"notes": ["The remaining notes are on the crystal's structure and ground state.", "The crystal lies 24 meV per atom above another structure of this formula, a measured one (COD 9008673) in space group Fm-3m."]}, "run_times": {"this_property": ["HSE06 single point (2 atoms, 4×4×4 k-mesh): 3 s on 16 vCPUs (Intel Xeon).", "HSE06 DFPT permittivity and Born charges with their ground state (2 atoms, 4×4×4 k-mesh, 4×4×4 k-mesh for the field's response in a reduced basis, 3×3×3 k-mesh for the exact exchange in that response): 23 s on 16 vCPUs (Intel Xeon).", "Together these used 6.9 vCPU-minutes."]}}